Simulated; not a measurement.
{"formula": "Mg2ZrAg3", "space_group": "P4/mmm", "property": "electric field gradients and quadrupole couplings", "method": {"name": "r²SCAN", "program": "dft", "known_error": "In our tests on 74 crystals, none a known magnet or with a U, 83 quadrupole couplings lay typically 10% from the measured ones, but small ones can be far off, and in four salts with nearly degenerate d orbitals Fe's Mössbauer splittings were mostly 1.6 to 3 times too large."}, "notes": ["The gradients are for atoms at rest. Vzz is the tensor's principal value of largest size. A coupling is the size of eQVzz/h, for the isotope's tabulated quadrupole moment Q (Stone, IAEA, INDC(NDS)-0833, 2021). A site's number counts its element's sites in the structure's order.", "The gradients are those of the magnetic state, whose order, uneven filling of the orbitals or slight distortion can give a site a gradient or an asymmetry that the structure's symmetry forbids. Where it makes a site's atoms differ, the largest is given. An NQR line leaves out the hyperfine field of that order, which would split it.", "The remaining notes are on the crystal's structure and ground state.", "r²SCAN can give a metal moments that are too large, or that the real one lacks, and can choose the wrong order."], "caution": "Some of these results are doubtful; see the notes after them.", "structure": {"cell": {"a": 3.229, "c": 10.765}, "sites": [["Mg", "2g", 0, 0, 0.3391], ["Zr", "1a", 0, 0, 0], ["Ag", "1d", 0.5, 0.5, 0.5], ["Ag", "2h", 0.5, 0.5, 0.1824]], "relaxed_in": "r²SCAN", "starting_structure": "a calculated one from the Alexandria database"}, "values": {"sites": {"Mg": {"Vzz_1e21_V_per_m2": 0.06, "asymmetry": 0.0, "Vzz_axis": "along c", "isotope": "25Mg", "quadrupole_coupling_size_MHz": 0.278, "highest_NQR_line_MHz": 0.083}, "Zr": {"Vzz_1e21_V_per_m2": 1.82, "asymmetry": 0.0, "isotope": "91Zr", "quadrupole_coupling_size_MHz": 7.73, "highest_NQR_line_MHz": 2.32}, "Ag1": {"Vzz_1e21_V_per_m2": -0.82, "asymmetry": 0.0}, "Ag2": {"Vzz_1e21_V_per_m2": -0.94, "asymmetry": 0.0}}}, "ground_state": {"method": "r²SCAN", "program": "dft", "energy_above_hull_meV_per_atom": 39, "magnetic_order": "antiferromagnetic"}, "notes_on_the_results": {"notes": ["At Mg, a coarser mesh of k-points changes the gradient by 18%.", "At Zr, Ag1 and Ag2, a coarser mesh of k-points may change the gradient by up to a quarter, or by 0.04 × 10²¹ V/m² where it is small."]}, "run_times": {"this_property": ["r²SCAN single point with electric field gradients, 2 runs (12 atoms, spin-polarised): 25 s (484 k-points) and 36 s (784 k-points) on 16 vCPUs (AMD EPYC)."]}}